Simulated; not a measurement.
{"formula": "Sc4CoGa3", "space_group": "P4/mmm", "property": "plasma frequency and Fermi velocity", "method": {"name": "r²SCAN", "program": "The DFT code and BoltzTraP2 26.3.1", "known_error": "In our tests on 28 metals, its plasma frequencies missed the measured ones by 13% in the median and were mostly too high, most of all in the magnets Fe and FeSn, at 1.7 and 2.6 times the measured."}, "notes": ["BoltzTraP2 interpolated the bands from 544 irreducible k-points. The sums over the Fermi surface are at 300 K, without spin–orbit coupling. The plasma frequency is Drude's, unscreened. All electrons are taken to have one mean free path λ, which isn't calculated. Correlations that make electrons heavier are left out.", "These are the figures of the magnetic order that is given, and can change much with that order.", "The remaining notes are on the crystal's structure and ground state.", "r²SCAN puts the magnetic metals Cr, Fe and Co too low in energy beside many of their compounds, so one that has been made can seem unstable, most of all where that element is among its competing phases.", "r²SCAN can give a metal moments that are too large, or that the real one lacks, and can choose the wrong order."], "caution": "The crystal's structure or ground state is in some doubt; see the notes after the results.", "structure": {"cell": {"a": 3.238, "c": 13.692}, "sites": [["Sc", "2g", 0, 0, 0.1105], ["Sc", "2g", 0, 0, 0.3687], ["Co", "1c", 0.5, 0.5, 0], ["Ga", "1d", 0.5, 0.5, 0.5], ["Ga", "2h", 0.5, 0.5, 0.2385]], "relaxed_in": "r²SCAN", "starting_structure": "a calculated one from the Alexandria database"}, "values": {"plasma_frequency_eV": 3.09, "rms_fermi_velocity_1e5_m_per_s": 4.65, "resistivity_times_mean_free_path_1e-16_ohm_m2": 26.5, "lowest_plasma_frequency_eV": 1.03, "highest_plasma_frequency_eV": 3.71, "resistivity_times_mean_free_path_along_best_axis_1e-16_ohm_m2": 18.7, "resistivity_times_mean_free_path_along_worst_axis_1e-16_ohm_m2": 168}, "ground_state": {"method": "r²SCAN", "program": "dft", "energy_above_hull_meV_per_atom": 19, "magnetic_order": "antiferromagnetic", "kind_of_order_is_decided_in_this_method": false}, "notes_on_the_results": {"notes": ["The plasma frequency is 3.71 eV in the ab plane and 1.03 along c, with a root mean square of 3.09. On their own k-mesh, these sums have 0.30 states per eV and atom at the Fermi level.", "The resistivity times λ is 18.7 × 10⁻¹⁶ Ω m² in the ab plane and 168 along c, with a harmonic mean of 26.5.", "The remaining notes are on the crystal's structure and ground state.", "The magnetic order is undecided, since the lowest states are too close to rank with confidence."]}, "run_times": {"this_property": ["r²SCAN single point with band energies, 7 runs (16 atoms, 338 k-points, spin-polarised): from 27 s (bands at 45 k-points) to 96 s (bands at 320 k-points) on 16 vCPUs (AMD EPYC), summing to 7.4 min.", "BoltzTraP2, band interpolation and Boltzmann transport, 4 runs (16 atoms, 26 bands): from 7 s (45 irreducible k-points) to 11 s (544 irreducible k-points) on 4 vCPUs (AMD EPYC), summing to 35 s.", "Together these used 2.0 vCPU-hours."]}}